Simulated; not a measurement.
{"what": "The passage of one Cr atom through graphene with a divacancy whose 4 rim atoms are replaced by O.", "series": ["Metals through graphene with a divacancy whose 4 rim atoms are replaced by O (the metal changes)", "Cr through openings in graphene (the opening changes)"], "method": "Plane-wave PAW DFT in our DFT code, with a smooth cutoff about 540 eV, Gaussian smearing of 0.05 eV, a dipole correction and a search for lower electronic states at each minimum and top. Structures, and every value that names no other method, are from r²SCAN+rVV10 on a shifted 2×2 k-mesh, at its own lattice constant. The values of HSE06+rVV10, rev-vdW-DF2, RPBE are single points at those structures, and not their own minima or saddles. HSE06's rVV10 has our DFT code's own fitted damping. RPBE has no dispersion. Each value under energies includes the change that r²SCAN+rVV10 gave on a shifted 4×4 k-mesh. The periodic cell is neutral, with one guest, and the sheet free-standing, with no substrate, metal film or field. Energies are static, with no zero-point or thermal terms, and with collinear spin and no spin–orbit coupling.", "search": "The learned potential PET-MAD-S 1.6 proposed the structures: it dropped the atom on up to ten spots of each face (or of one, where they're alike) and put it at 16 random places in the sheet, all within 2.5 Å of the defect's middle, and relaxed 9 ways through, of which 1 had its minima relaxed in DFT. The minima and tops given here were then relaxed in r²SCAN+rVV10, with every atom free and the cell fixed, the tops by a climbing elastic band. The atom was also dropped into the widest channel, and straight over the potential's best landing, in r²SCAN+rVV10 itself. The path is the lowest over all those hops, which may be joined through copies by symmetry. Hops that looked far lower than the highest weren't climbed. No path was tried on which the atom stays behind in place of one of the sheet's, so a lower route may exist.", "lab_check": "The barriers are unchecked, as we found no measured one for a metal's passage through a known opening. Against related measurements, mostly on supported sheets or bulk crystals, r²SCAN+rVV10 missed two of our marks. Taking a top under the free atom's energy plus 0.3 eV as passable, it gave 4 of 5 reported outcomes (3 of them inferred with DFT's help), but not the only one that was blocked, Au at bilayer silica. For K on graphene it gave a binding 46% (0.46 eV) stronger, and a height just over 7% lower, than those on graphite, against marks of 25% and 7%. It met our marks on 6 bond lengths in graphene's holes (1.2% off on average; 4 are EXAFS fits of N-doped carbon powders) and on adatoms' sites and magnetism (5 of 6 right, but not Co's site).", "known_errors": "The search can miss a lower path or minimum. A second one, with other random starts and twice the effort, moved 5 of 58 random cases' barriers by over 0.1 eV: one down by 0.4 eV (53%), and four up by 8 to 14%. Another learned potential led DFT to a barrier over 0.1 eV lower in 2 of 27 (by 4 to 5%), and to such a deeper minimum in 1 of 28 (by 7% of its binding). Cells about twice as large moved 10 barriers by 0.05 eV on average (1.5% of their mean, but 45% of the smallest), and their binding energies by up to 7%, though the cases that depend most on the k-mesh weren't among them. In 4 cases VASP, on the same structures, differed by up to 0.02 eV in the barrier (at most 8%) and up to 0.13 eV in the binding energy (29% of that one).", "definitions": "A minimum counts if the guest has pulled none of the sheet's atoms from its place and lies within 3.3 Å of the defect's axis, or else only where no other was found. A landing is the lowest such one that an atom dropped from that side relaxed into, which can lie within the sheet, or at which the proposed paths stopped at over 0.5 Å from the middle on that side, if the way from there has the same top. A barrier is the path's top over that landing, so it leaves out the energy to get away again afterwards. The binding energy is the free atom's and the empty sheet's, less that of the deepest minimum that counts, which needn't lie on the path. A height is over the sheet's middle plane, as that lies about the atom. The solid metal is antiferromagnetic bcc Cr.", "doubts": ["Some of these results are doubtful; see the notes after them."], "empty_sheet": {"cell": "C66O4", "unstrained_lattice_constant_A": 2.455, "faces_are_alike": true, "widest_straight_channel_radius_to_the_nuclei_A": 1.9, "buckling_A": 0.01, "cell_moment_muB": {"r²SCAN+rVV10": 0.0, "HSE06+rVV10": 0.0, "rev-vdW-DF2": 0.0, "RPBE": 0.0}, "work_function_of_the_upper_face_eV": 3.96, "about": "This is the lowest form that was found from starts near the plain cut. One whose atoms have hopped to other sites could be lower.", "largest_move_as_the_opening_relaxed_A": 0.1}, "free_atom_moment_muB": {"r²SCAN+rVV10": 6.0, "HSE06+rVV10": 6.0, "rev-vdW-DF2": 6.0, "RPBE": 6.0}, "outcome": "In r²SCAN+rVV10 the cell's moment is 5 μB at the upper landing and 4 at the top, so the barrier assumes that the spin changes freely on the way. In r²SCAN+rVV10 the opening holds the atom 1.1 eV more tightly than the perfect sheet does, so getting away costs more than passing. In its deepest minimum the guest has opened a bond of the sheet, and pushed one O 2.0 Å from its site. That minimum still counts, as each atom keeps at least half of its bonds.", "energies": {"barrier_from_above_eV": {"r²SCAN+rVV10": 0.21, "HSE06+rVV10": 0.13, "rev-vdW-DF2": 0.24, "RPBE": 0.55}, "binding_energy_eV": {"r²SCAN+rVV10": 1.54, "HSE06+rVV10": 1.15, "rev-vdW-DF2": 1.57, "RPBE": 0.99}, "top_over_the_free_atom_eV": {"r²SCAN+rVV10": -0.45, "HSE06+rVV10": -0.43, "rev-vdW-DF2": -0.31, "RPBE": 0.8}, "top_over_the_deepest_minimum_eV": {"r²SCAN+rVV10": 1.08, "HSE06+rVV10": 0.72, "rev-vdW-DF2": 1.26, "RPBE": 1.79}, "deepest_minimum_over_the_solid_metal_eV": {"r²SCAN+rVV10": 2.21}, "top_over_the_solid_metal_eV": {"r²SCAN+rVV10": 3.29}, "deepest_minimum_over_an_adatom_on_the_perfect_sheet_eV": {"r²SCAN+rVV10": -1.12, "HSE06+rVV10": -0.89, "rev-vdW-DF2": -1.16, "RPBE": -1.03}, "top_over_an_adatom_on_the_perfect_sheet_eV": {"r²SCAN+rVV10": -0.04, "HSE06+rVV10": -0.18, "rev-vdW-DF2": 0.1, "RPBE": 0.75}}, "agreement": {"barrier_from_above": "The 4 functionals span 0.42 eV (200% of r²SCAN+rVV10's value), and agree on the sign.", "binding_energy": "The 4 functionals span 0.58 eV (38% of r²SCAN+rVV10's value), and agree on the sign.", "top_over_the_free_atom": "The 4 functionals span 1.25 eV (278% of r²SCAN+rVV10's value), and differ in sign."}, "landing_from_above": {"height_A": 1.18, "nearest_neighbours_A": {"O": [2.13, 2.13, 2.29, 2.29]}, "guest_hirshfeld_moment_muB": 4.65, "guest_bader_charge_e": 0.88, "largest_move_of_a_sheet_atom_A": 0.28, "cell_moment_muB": {"r²SCAN+rVV10": 5.0, "HSE06+rVV10": 5.0, "rev-vdW-DF2": 4.97, "RPBE": 4.96}, "about_the_moments": "On the finer k-mesh r²SCAN+rVV10 gives the cell 4.52 μB, so these moments, and the splitting of any levels, come partly from the coarser one.", "work_function_of_the_upper_face_eV": 3.54}, "deepest_minimum": {"height_A": -0.08, "nearest_neighbours_A": {"O": [1.86, 2.04], "C": [1.99, 2.18]}, "guest_hirshfeld_moment_muB": 3.48, "guest_bader_charge_e": 1.3, "sheet_bonds_opened": ["C–O from 1.38 to 2.71 Å"], "largest_move_of_a_sheet_atom_A": 2.01, "cell_moment_muB": {"r²SCAN+rVV10": 4.0, "HSE06+rVV10": 4.0, "rev-vdW-DF2": 4.0, "RPBE": 4.0}, "work_function_of_the_upper_face_eV": 4.0}, "top_of_the_path": {"height_A": 0.0, "nearest_neighbours_A": {"O": [1.93, 1.93, 1.93, 1.93]}, "guest_hirshfeld_moment_muB": 3.61, "guest_bader_charge_e": 1.45, "largest_move_of_a_sheet_atom_A": 0.19, "cell_moment_muB": {"r²SCAN+rVV10": 3.7, "HSE06+rVV10": 4.0, "rev-vdW-DF2": 3.36, "RPBE": 3.57}, "about_the_moments": "On the finer k-mesh r²SCAN+rVV10 gives the cell 3.96 μB, so these moments, and the splitting of any levels, come partly from the coarser one.", "work_function_of_the_upper_face_eV": 3.41, "energy_of_bending_the_sheet_alone_eV": 0.78}, "path": {"about": "From above to below, in r²SCAN+rVV10, without the finer mesh. Energies count from the landing from above, and the images' include the smearing's entropy.", "steps": [{"minimum_eV": 0.0, "height_A": 1.18, "nearest_neighbours_A": {"O": [2.13, 2.13, 2.29, 2.29]}}, {"hop": "climbed", "top_eV": 0.31, "images_height_A": [1.18, 0.98, 0.0, -0.83, -1.18], "images_eV": [0.0, 0.03, 0.3, 0.07, 0.0], "images_cell_moment_muB": [5.0, 4.0, 3.7, 4.0, 5.0]}, {"minimum_eV": 0.0, "height_A": -1.18, "nearest_neighbours_A": {"O": [2.13, 2.13, 2.29, 2.29]}}], "crosses_this_far_from_the_axis_A": 0.0, "higher_paths_tops_eV": [0.56]}, "structures": {"about": "Cartesian positions in Å, from r²SCAN+rVV10, of the guest and of 24 of the sheet's atoms about its way.", "cell": [[14.728, 0.0, 0.0], [-7.364, 12.755, 0.0], [0.0, 0.0, 14.0]], "empty": ["C -1.78 2.49 0.00", "O -0.58 1.81 0.00", "C -1.82 3.88 0.00", "C 1.82 -3.88 0.00", "O 0.58 -1.81 0.00", "C 1.78 -2.49 0.00", "O 1.86 0.41 0.00", "C 3.04 -0.30 0.00", "C 0.63 2.48 0.00", "C 1.84 1.78 0.00", "C -0.59 4.62 0.00", "C 0.63 3.90 0.00", "C 2.98 -1.72 0.00", "C 4.27 0.37 0.00", "C 3.06 2.49 0.00", "C 4.30 1.79 0.00", "C -4.27 -0.37 0.00", "C -3.06 -2.49 0.00", "C -3.04 0.30 0.00", "O -1.86 -0.41 0.00", "C -2.98 1.72 0.00", "C -0.63 -3.90 0.00", "C -1.84 -1.78 0.00", "C -0.63 -2.48 0.00"], "landing_from_above": ["Cr 0.00 0.00 1.23", "C -1.80 2.50 -0.01", "O -0.56 1.82 -0.06", "C -1.82 3.89 -0.04", "C 1.82 -3.89 -0.04", "O 0.56 -1.82 -0.06", "C 1.80 -2.50 -0.01", "O 1.85 0.44 0.28", "C 3.06 -0.31 0.12", "C 0.64 2.52 -0.05", "C 1.85 1.83 0.06", "C -0.60 4.63 -0.08", "C 0.63 3.92 -0.08", "C 2.98 -1.72 0.04", "C 4.28 0.37 0.10", "C 3.08 2.51 0.03", "C 4.31 1.79 0.08", "C -4.28 -0.37 0.10", "C -3.08 -2.51 0.03", "C -3.06 0.31 0.11", "O -1.85 -0.44 0.27", "C -2.98 1.72 0.05", "C -0.63 -3.92 -0.08", "C -1.85 -1.83 0.05", "C -0.64 -2.52 -0.05"], "deepest_minimum": ["Cr -0.57 0.95 -0.49", "C -1.86 2.40 -0.04", "O 0.07 1.99 -1.89", "C -1.83 3.81 -0.16", "C 1.81 -3.87 -0.01", "O 0.56 -1.78 0.00", "C 1.78 -2.48 -0.07", "O 1.96 0.44 -0.61", "C 3.07 -0.30 -0.26", "C 0.85 2.54 -0.97", "C 1.98 1.84 -0.52", "C -0.60 4.56 -0.33", "C 0.67 3.91 -0.49", "C 2.98 -1.72 -0.15", "C 4.29 0.37 -0.07", "C 3.12 2.51 -0.13", "C 4.32 1.79 0.00", "C -4.33 -0.38 0.30", "C -3.09 -2.49 0.26", "C -3.15 0.33 0.29", "O -1.90 -0.38 0.30", "C -3.08 1.74 0.18", "C -0.64 -3.89 0.14", "C -1.86 -1.79 0.23", "C -0.64 -2.47 0.13"], "top_of_the_path": ["Cr 0.00 0.00 0.01", "C -1.82 2.51 0.06", "O -0.53 1.85 0.18", "C -1.82 3.91 0.06", "C 1.82 -3.91 -0.05", "O 0.53 -1.85 -0.17", "C 1.82 -2.51 -0.05", "O 1.87 0.46 0.19", "C 3.09 -0.32 0.06", "C 0.68 2.56 0.12", "C 1.88 1.87 0.12", "C -0.61 4.64 0.07", "C 0.64 3.95 0.09", "C 2.98 -1.72 0.00", "C 4.29 0.38 0.06", "C 3.10 2.53 0.09", "C 4.32 1.80 0.07", "C -4.29 -0.38 -0.05", "C -3.10 -2.53 -0.09", "C -3.09 0.32 -0.05", "O -1.87 -0.46 -0.17", "C -2.98 1.72 0.00", "C -0.64 -3.95 -0.09", "C -1.88 -1.87 -0.12", "C -0.68 -2.56 -0.12"]}, "notes_on_the_results": {"doubts": ["The finer k-mesh moved r²SCAN+rVV10's barrier from 0.31 to 0.21 eV, so it probably depends on the cell's size too."]}, "run_times": ["relaxation with r²SCAN+rVV10 in our DFT code (2 atoms): 4 s on 8 vCPUs (AMD EPYC).", "starting structures, relaxed by the learned potential PET-MAD-S 1.6 (70 atoms): 58 s on 4 vCPUs (AMD EPYC).", "r²SCAN+rVV10 relaxations in our DFT code, with searches for lower electronic states, 10 runs (70 to 71 atoms): 95 to 789 s each on 16 vCPUs (AMD EPYC, Intel Xeon).", "a search for resting places and paths, by the learned potential PET-MAD-S 1.6 (71 atoms): 1,168 s on 8 vCPUs (Intel Xeon).", "r²SCAN+rVV10 climbing elastic band in our DFT code, with a search for lower electronic states at its top, 3 runs (71 atoms): 866 to 1,455 s each on 16 vCPUs (AMD EPYC, Intel Xeon).", "single points in our DFT code, with searches for lower electronic states, by r²SCAN+rVV10, rev-vdW-DF2, RPBE, 5 runs (1 to 71 atoms): 54 to 667 s each on 16 vCPUs (AMD EPYC, Intel Xeon).", "HSE06+rVV10 single point in our DFT code, started from r²SCAN+rVV10's, with searches for lower electronic states, 5 runs (1 to 71 atoms): 17 to 37 s each on one H200.", "single points in our DFT code, with searches for lower electronic states, by r²SCAN+rVV10 (70 atoms): 90 s on 16 vCPUs (AMD EPYC).", "r²SCAN+rVV10 relaxation of the solid metal in our DFT code (2 atoms): 28 s on 8 vCPUs (AMD EPYC)."]}